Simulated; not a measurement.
{"formula": "GaBrCl", "space_group": "C2/m", "property": "band gap under pressure", "method": {"name": "r²SCAN+rVV10, from cells of slightly less and more volume with the shape and atoms relaxed, at 0 K", "program": "dft", "known_error": "In our tests of r²SCAN on nine mostly stiff crystals without moments, the gap's dE/d ln V was on average 1.0 eV from the measured one and its dE/dP 7 meV per GPa, though a soft crystal's error per GPa can be many times that."}, "notes": ["Its molecules, chains or layers are only weakly bound to one another, so the modulus, and any slope per GPa, is rough.", "The remaining notes are on the crystal's structure and ground state.", "The gap of a halide in r²SCAN+rVV10 is typically 25 to 35% too narrow, by our tests."], "caution": "Some of these results are doubtful; see the notes after them.", "values": {"gap_slope_with_pressure_meV_per_GPa": -58.1, "gap_slope_with_log_volume_eV": 0.66, "least_direct_gap_slope_with_log_volume_eV": 1.0, "hydrostatic_bulk_modulus_GPa": 11.3}, "structure": {"cell": {"a": 9.758, "b": 7.17, "c": 5.089, "beta": 103.28}, "sites": [["Ga", "4i", 0.0701, 0, 0.332], ["Br", "4i", 0.3127, 0, 0.4262], ["Cl", "4g", 0, 0.2276, 0]], "relaxed_in": "r²SCAN+rVV10", "starting_structure": "a calculated one from the Alexandria database"}, "ground_state": {"method": "r²SCAN+rVV10", "program": "dft", "energy_above_hull_meV_per_atom": 13, "band_gap_eV": 3.29, "magnetic_order": "none"}, "notes_on_the_results": {"notes": ["With 2% less and more volume (steps of 0.02 in ln V), and the shape and atoms relaxed, the pressure changes by +0.25 and −0.20 GPa, which is a bulk modulus of 11.3 GPa. Each 1% of volume changes a by 0.19%, b by 0.83% and c by −0.05%, and the angles too.", "The r²SCAN+rVV10 gap changes by −11 meV when squeezed and by +15 meV when stretched, so dE/d ln V is 0.66 eV and dE/dP is −58.1 meV per GPa.", "The least direct gap changes by −18 meV when squeezed and by +22 meV when stretched, so its dE/d ln V is 1.00 eV and its dE/dP is −88.6 meV per GPa.", "A slope of under 1 eV in the volume is within the method's error, so even its sign is unsure.", "The remaining notes are on the crystal's structure and ground state.", "The crystal's relaxation began in space group P-1 with 6 atoms in the primitive cell, and ended within 0.03 Å of the higher symmetry of space group C2/m."]}, "run_times": {"this_property": ["r²SCAN+rVV10 relaxation in a fixed cell, 11 runs (6 atoms, 216 k-points): from 8 s to 26 s (both of those: 5 steps) on 16 vCPUs, summing to 2.9 min.", "r²SCAN+rVV10 single point with band energies, 3 runs (6 atoms, 64 k-points): from 14 s (bands at 57 k-points) to 16 s (bands at 89 k-points) on 4 vCPUs (Intel Xeon), summing to 46 s.", "Together these used 49 vCPU-minutes."]}}